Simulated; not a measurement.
{"material": "AlN with Mg on 25% of the cation sites and Sn on 25% of the cation sites, stress-free", "series": ["AlN with 12 Mg on cation sites and 12 X on cation sites, in a cell of 48 formula units, stress-free: the element X changes", "AlN with 12 X on cation sites and 12 Sn on cation sites, in a cell of 48 formula units, stress-free: the element X changes", "AlN with n Mg on cation sites and n Sn on cation sites, in a cell of 48 formula units, stress-free: the number n changes"], "method": "Plane-wave PAW DFT in our DFT code, with static nuclei, in a neutral periodic cell of 48 formula units, Al24Mg12Sn12N48. Structures were searched with the learned potential PET-MAD, which also proposed the steps, and relaxed on r²SCAN+rVV10's forces at the k-point (¼, ¼, ¼). Values in r²SCAN, PBEsol and LDA are each relaxed again in that functional, on its own lattice, and HSE06's are single points on the r²SCAN+rVV10 structures. Energies, gaps and charges are taken on four k-points that include Γ, after a search for lower electronic states, which also tries spin in the main method, and in the others if the gap is narrow. A gap is between the last filled and the first empty level there, a defect's included. The smooth cutoff is centred at 570 eV, or 510 eV in HSE06. The cell's size and c/a are free, and it keeps its hexagonal or cubic shape. The cations are in one fixed quasi-random arrangement. Coordinations are Hoppe's effective ones, with their weighted bond lengths. The layered structure is the wurtzite's own cell, relaxed with each column's mean buckling held at zero, so it needn't be a minimum. Rock salt and zinc blende have a quasi-random arrangement of their own. Two cells' levels are lined up by the mean electrostatic potential at their N atoms. There is no vibrational, surface or interface energy.", "known_errors": ["The checks against measurements give mean differences, for r²SCAN+rVV10 unless another method is named. Our marks were set beforehand. A value's is in brackets, and changes between compositions or stresses have to be within 50% of their size, with 80% going the right way.", "The lattice constant a, against AlScN and GaScN films: 0.8% off on 13 values (mark 1%); the changes are 31% off; 9 of 9 go the right way. This met our marks.", "The ratio c/a, against AlScN, AlBN, GaScN and ZnMgO films: 0.9% off on 20 values (mark 1.5%); the changes are 33% off; 12 of 12 go the right way. This met our marks.", "The HSE06 gap, against AlScN, AlBN, AlYN and ZnMgO films: 12% off on 13 values (mark 10%); the changes are 39% off; 7 of 8 go the right way. This missed our marks.", "The dopant's share past which rock salt is lower than wurtzite, against where it first appears in films: 33% off on 4 values (mark 25%). This missed our marks. It's 49% against 35 to 40% in AlScN, 37% against 58% in ZnMgO, and 19% against 30% in AlCrN.", "Other dopants weren't checked, nor the effects of vacancies or strain.", "VASP's r²SCAN+rVV10 differs by 1% on 7 energies (of 339 meV per formula unit on average).", "In undoped crystals, on 33 energies (of 350 meV per formula unit on average), the differences from the RPA are 3% for r²SCAN+rVV10, 5% for r²SCAN, 9% for PBEsol, 6% for LDA and 4% for HSE06.", "A doped cell's stress-free phases are searched twice, the second time harder. So a lower form may remain.", "Another quasi-random arrangement of the dopants changed 36 energies between phases by 5% on average, and 27 meV per formula unit at most."], "energy_over_the_wurtzite_phase_meV_per_formula_unit": {"layered hexagonal (held flat)": {"r²SCAN+rVV10": 202.3, "r²SCAN": 212.6, "PBEsol": 181.2, "LDA": 180.4, "HSE06": 208.4, "methods_agree_on_the_sign": "yes"}, "rock salt": {"r²SCAN+rVV10": 231.5, "r²SCAN": 277.7, "PBEsol": 185.0, "LDA": 172.6, "HSE06": 259.9, "methods_agree_on_the_sign": "yes"}, "zinc blende": {"r²SCAN+rVV10": 28.6, "r²SCAN": 28.9, "PBEsol": 25.8, "LDA": 25.3, "HSE06": 32.7, "methods_agree_on_the_sign": "yes"}}, "lowest_of_these": {"r²SCAN+rVV10": "wurtzite", "r²SCAN": "wurtzite", "PBEsol": "wurtzite", "LDA": "wurtzite", "HSE06": "wurtzite"}, "changes": {"from": "AlN, stress-free", "the layered hexagonal (held flat) phase's energy over the wurtzite phase's, in meV per formula unit": {"r²SCAN+rVV10": -15.1, "r²SCAN": -14.8, "PBEsol": -3.5, "LDA": -0.8, "HSE06": -7.5, "methods_agree_on_the_sign": "too close to tell"}, "the rock salt phase's energy over the wurtzite phase's, in meV per formula unit": {"r²SCAN+rVV10": -69.4, "r²SCAN": -64.5, "PBEsol": -23.7, "LDA": -21.4, "HSE06": -30.5, "methods_agree_on_the_sign": "yes"}, "the zinc blende phase's energy over the wurtzite phase's, in meV per formula unit": {"r²SCAN+rVV10": -19.3, "r²SCAN": -19.4, "PBEsol": -18.7, "LDA": -19.8, "HSE06": -19.6, "methods_agree_on_the_sign": "yes"}, "the wurtzite phase's gap, in eV": {"r²SCAN+rVV10": -3.6, "r²SCAN": -3.6, "PBEsol": -3.23, "LDA": -3.41, "HSE06": -3.57, "methods_agree_on_the_sign": "yes"}, "the wurtzite phase's last filled and first empty levels, in eV": {"HSE06": [1.39, -2.17]}}, "phases": {"wurtzite": {"search": "PET-MAD relaxed 51 starts, of which 51 kept this phase, and r²SCAN+rVV10 refined 2.", "r²SCAN+rVV10": {"a_A": 3.262, "c_A": 5.21, "c_over_a": 1.597, "mean_u": 0.3822, "least_and_most_buckling_of_a_column_A": [0.49, 0.73], "volume_per_cation_site_A3": 24.01, "by_element": {"Al": {"coordination": 3.9, "bond_A": 1.905, "bader_charge_e": 2.49}, "Mg": {"coordination": 3.9, "bond_A": 2.062, "bader_charge_e": 1.7}, "Sn": {"coordination": 3.9, "bond_A": 2.054, "bader_charge_e": 2.0}, "N": {"coordination": 3.8, "bond_A": 1.968, "bader_charge_e": -2.17}}}, "r²SCAN": {"a_A": 3.268, "c_A": 5.221}, "PBEsol": {"a_A": 3.27, "c_A": 5.223}, "LDA": {"a_A": 3.242, "c_A": 5.18}, "gap_eV": {"r²SCAN+rVV10": 1.29, "r²SCAN": 1.3, "PBEsol": 0.88, "LDA": 1.01, "HSE06": 2.06}}, "layered hexagonal (held flat)": {"r²SCAN+rVV10": {"a_A": 3.459, "c_A": 4.389, "c_over_a": 1.269, "mean_u": 0.5, "least_and_most_buckling_of_a_column_A": [0.0, 0.0], "volume_per_cation_site_A3": 22.74, "by_element": {"Al": {"coordination": 4.3, "bond_A": 1.962, "bader_charge_e": 2.51}, "Mg": {"coordination": 4.6, "bond_A": 2.117, "bader_charge_e": 1.71}, "Sn": {"coordination": 4.6, "bond_A": 2.093, "bader_charge_e": 2.12}, "N": {"coordination": 4.3, "bond_A": 2.026, "bader_charge_e": -2.21}}}, "r²SCAN": {"a_A": 3.464, "c_A": 4.398}, "PBEsol": {"a_A": 3.47, "c_A": 4.398}, "LDA": {"a_A": 3.442, "c_A": 4.357}, "gap_eV": {"r²SCAN+rVV10": 1.16, "r²SCAN": 1.17, "PBEsol": 0.73, "LDA": 0.85, "HSE06": 1.91}, "last_filled_and_first_empty_levels'_shifts_from_the_wurtzite_phase_eV": {"HSE06": [0.43, 0.28]}}, "rock salt": {"search": "PET-MAD relaxed 51 starts, of which 51 kept this phase, and r²SCAN+rVV10 refined 2.", "r²SCAN+rVV10": {"a_A": 4.264, "volume_per_cation_site_A3": 19.38, "by_element": {"Al": {"coordination": 5.7, "bond_A": 2.069, "bader_charge_e": 2.52}, "Sn": {"coordination": 5.9, "bond_A": 2.152, "bader_charge_e": 2.22}, "Mg": {"coordination": 5.8, "bond_A": 2.184, "bader_charge_e": 1.72}, "N": {"coordination": 5.7, "bond_A": 2.115, "bader_charge_e": -2.24}}}, "r²SCAN": {"a_A": 4.271}, "PBEsol": {"a_A": 4.275}, "LDA": {"a_A": 4.238}, "gap_eV": {"r²SCAN+rVV10": 3.24, "r²SCAN": 3.22, "PBEsol": 2.53, "LDA": 2.61, "HSE06": 3.91}, "last_filled_and_first_empty_levels'_shifts_from_the_wurtzite_phase_eV": {"HSE06": [-0.41, 1.44]}}, "zinc blende": {"search": "PET-MAD relaxed 51 starts, of which 51 kept this phase, and r²SCAN+rVV10 refined 2.", "r²SCAN+rVV10": {"a_A": 4.582, "volume_per_cation_site_A3": 24.05, "by_element": {"Al": {"coordination": 3.9, "bond_A": 1.904, "bader_charge_e": 2.48}, "Sn": {"coordination": 4.0, "bond_A": 2.061, "bader_charge_e": 1.97}, "Mg": {"coordination": 3.9, "bond_A": 2.061, "bader_charge_e": 1.69}, "N": {"coordination": 3.8, "bond_A": 1.969, "bader_charge_e": -2.16}}}, "r²SCAN": {"a_A": 4.59}, "PBEsol": {"a_A": 4.593}, "LDA": {"a_A": 4.554}, "gap_eV": {"r²SCAN+rVV10": 1.36, "r²SCAN": 1.36, "PBEsol": 0.93, "LDA": 1.05, "HSE06": 2.15}, "last_filled_and_first_empty_levels'_shifts_from_the_wurtzite_phase_eV": {"HSE06": [-0.15, -0.07]}}}, "r²SCAN+rVV10_structure_of_the_wurtzite_phase": {"cell_A": [[9.787, 0.0, 0.0], [0.0, 11.301, 0.0], [0.0, 0.0, 10.42]], "fractional_positions": {"Al": "0.9942 0.0066 0.0054; 0.1659 0.2421 0.9985; 0.9964 0.0092 0.4985; 0.1581 0.2483 0.5027; 0.0004 0.1717 0.7480; 0.1611 0.4064 0.7469; 0.9956 0.6674 0.2583; 0.9957 0.4959 0.5120; 0.9955 0.6587 0.7452; 0.3285 0.1700 0.2539; 0.5009 0.4130 0.2536; 0.5010 0.2469 0.5063; 0.5014 0.9275 0.2541; 0.4989 0.9259 0.7505; 0.8355 0.2457 0.9854; 0.6727 0.0005 0.5022; 0.8387 0.2449 0.5117; 0.6667 0.1699 0.7432; 0.8297 0.4134 0.7458; 0.6655 0.4948 0.9925; 0.8392 0.9182 0.2557; 0.6714 0.4946 0.5126; 0.8351 0.7512 0.5024; 0.6758 0.6593 0.7519", "Mg": "0.0072 0.1625 0.2458; 0.1685 0.4047 0.2500; 0.1633 0.9308 0.2438; 0.1715 0.9284 0.7498; 0.3353 0.0084 0.0048; 0.3336 0.0109 0.4921; 0.3338 0.1630 0.7355; 0.5035 0.4134 0.7483; 0.3326 0.4888 0.9996; 0.3272 0.6617 0.7557; 0.6742 0.0006 0.9982; 0.8350 0.7540 0.0014", "Sn": "0.0002 0.4933 0.9923; 0.1555 0.7624 0.9936; 0.1531 0.7630 0.5101; 0.4977 0.2496 0.9895; 0.5046 0.7547 0.9827; 0.3284 0.6633 0.2408; 0.3289 0.4841 0.5042; 0.5057 0.7607 0.5169; 0.6698 0.1594 0.2513; 0.8362 0.4120 0.2556; 0.6711 0.6683 0.2516; 0.8392 0.9197 0.7492", "N": "0.9811 0.9965 0.1834; 0.1776 0.2417 0.1774; 0.9942 0.1703 0.4462; 0.1461 0.4135 0.4471; 0.9974 0.0160 0.6795; 0.1512 0.2533 0.6830; 0.9979 0.1682 0.9358; 0.1627 0.4014 0.9312; 0.9974 0.5108 0.1925; 0.1509 0.7451 0.1974; 0.9871 0.6571 0.4420; 0.1505 0.9271 0.4407; 0.9942 0.4960 0.6948; 0.1492 0.7448 0.7023; 0.9954 0.6622 0.9265; 0.1553 0.9327 0.9501; 0.3507 0.0104 0.2075; 0.4980 0.2542 0.1973; 0.3317 0.1926 0.4376; 0.5175 0.4145 0.4388; 0.3479 0.9886 0.6827; 0.5152 0.2459 0.6810; 0.3238 0.1742 0.9335; 0.5110 0.4222 0.9437; 0.3455 0.4912 0.2037; 0.5012 0.7626 0.1927; 0.3329 0.6690 0.4455; 0.5191 0.9207 0.4338; 0.3200 0.4901 0.6968; 0.5176 0.7512 0.7108; 0.3269 0.6655 0.9564; 0.5045 0.9226 0.9299; 0.6707 0.9864 0.1991; 0.8319 0.2508 0.1717; 0.6723 0.1663 0.4504; 0.8321 0.4128 0.4543; 0.6633 0.0044 0.6845; 0.8327 0.2517 0.6931; 0.6767 0.1708 0.9287; 0.8232 0.4104 0.9344; 0.6602 0.4955 0.1846; 0.8433 0.7540 0.2027; 0.6747 0.6586 0.4508; 0.8338 0.9141 0.4466; 0.6803 0.5050 0.6883; 0.8341 0.7405 0.6850; 0.6724 0.6532 0.9370; 0.8460 0.9202 0.9411"}}, "run_times": ["one phase's search with PET-MAD, and its r²SCAN+rVV10 relaxations in our DFT code, 6 runs (96 atoms): 120 to 182 s each on 8 vCPUs (AMD EPYC, AMD EPYC 9755).", "one route's r²SCAN+rVV10 relaxations and elastic bands in our DFT code, with starts and steps from PET-MAD (96 atoms): 666 s on 8 vCPUs (AMD EPYC 9755).", "r²SCAN+rVV10 single points in our DFT code, with a search for lower electronic states and Bader charges (96 atoms): 502 s on 8 vCPUs (AMD EPYC 9755).", "the phases, bands and saddle relaxed again in r²SCAN, in our DFT code, with steps from PET-MAD (96 atoms): 509 s on 8 vCPUs (AMD EPYC 9755).", "r²SCAN single points in our DFT code, with a search for lower electronic states (96 atoms): 157 s on 8 vCPUs (AMD EPYC 9755).", "the phases, bands and saddle relaxed again in PBEsol, in our DFT code, with steps from PET-MAD (96 atoms): 439 s on 8 vCPUs (AMD EPYC 9755).", "PBEsol single points in our DFT code, with a search for lower electronic states (96 atoms): 177 s on 8 vCPUs (AMD EPYC 9755).", "the phases, bands and saddle relaxed again in LDA, in our DFT code, with steps from PET-MAD (96 atoms): 343 s on 8 vCPUs (AMD EPYC 9755).", "LDA single points in our DFT code, with a search for lower electronic states (96 atoms): 183 s on 8 vCPUs (AMD EPYC 9755).", "HSE06 single points in our DFT code, with a search for lower electronic states (96 atoms): 119 s on one H100."]}